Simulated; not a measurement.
{"formula": "CuAu4Sn", "space_group": "Pmmm", "property": "electric field gradients and quadrupole couplings", "method": {"name": "r²SCAN", "program": "dft", "known_error": "These runs use's own PAW data, which differ from the ground state's."}, "notes": ["The gradients are for atoms at rest. Vzz is the tensor's principal value of largest size. A coupling is the size of eQVzz/h, for the isotope's tabulated quadrupole moment Q (Stone, IAEA, INDC(NDS)-0833, 2021). A site's number counts its element's sites in the structure's order.", "Spin–orbit coupling is left out, which can move the gradients at and beside Au and Sn. In our tests it moved some heavy elements' by next to nothing, and Bi's in Bi₂Se₃ by over half."], "caution": "Some of these results are doubtful; see the notes after them.", "structure": {"cell": {"a": 3.071, "b": 3.342, "c": 10.455}, "sites": [["Cu", "1a", 0, 0, 0], ["Au", "2q", 0, 0, 0.3068], ["Au", "2t", 0.5, 0.5, 0.1363], ["Sn", "1h", 0.5, 0.5, 0.5]], "relaxed_in": "r²SCAN", "starting_structure": "a calculated one from the Alexandria database"}, "values": {"sites": {"Cu": {"Vzz_1e21_V_per_m2": 1.04, "asymmetry": 0.26, "isotope": "63Cu", "quadrupole_coupling_size_MHz": 5.52, "highest_NQR_line_MHz": 2.79}, "Au1": {"Vzz_1e21_V_per_m2": -4.99, "asymmetry": 0.59, "Vzz_axis": "along a (towards a neighbouring Au)", "isotope": "197Au", "quadrupole_coupling_size_MHz": 66.0, "highest_NQR_line_MHz": 34.9}, "Au2": {"Vzz_1e21_V_per_m2": 3.42, "asymmetry": 0.51, "Vzz_axis": "along b", "isotope": "197Au", "quadrupole_coupling_size_MHz": 45.2, "highest_NQR_line_MHz": 23.6}, "Sn": {"Vzz_1e21_V_per_m2": -3.25, "asymmetry": 0.14}}}, "ground_state": {"method": "r²SCAN", "program": "dft", "energy_above_hull_meV_per_atom": 89, "magnetic_order": "none"}, "notes_on_the_results": {"notes": ["By Löwdin's projections in the DFT code, Au1's d orbitals hold 9.74 electrons, and dxy + dx²−y² − (dxz + dyz)/2 − dz² is 0.00, with z along the axis of Vzz; Au2's d orbitals hold 9.78 electrons, and dxy + dx²−y² − (dxz + dyz)/2 − dz² is 0.00, with z along the axis of Vzz. These counts move charge from anions to cations, so they compare only between sites with like neighbours, and to about 0.03 electron. A positive imbalance makes Vzz more positive, but uneven p orbitals, which aren't counted, often outweigh it.", "The gradient at Au1 and Au2 is less sure than the known error says. Those of linear gold(I) were 11 to 38% too small, and those of square-planar gold(III) up to 1.9 mm/s off, most of all where the measured one is near zero.", "At Cu and Sn, a coarser mesh of k-points may change the gradient by up to a quarter, or by 0.04 × 10²¹ V/m² where it is small."]}, "run_times": {"this_property": ["r²SCAN single point with electric field gradients (6 atoms, 3,780 k-points): 3.9 min on 4 vCPUs (Intel Xeon).", "r²SCAN single point with electric field gradients on a coarser k-mesh as a check (6 atoms, 1,680 k-points): 1.8 min on 4 vCPUs (Intel Xeon).", "r²SCAN single point (6 atoms, 792 k-points): 29 s on 4 vCPUs (AMD EPYC).", "Together these used 25 vCPU-minutes."]}}